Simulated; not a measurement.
{"formula": "Mg2CdTe3", "space_group": "Cc", "property": "Seebeck coefficient against doping and temperature", "of": {"carriers": "electrons"}, "method": {"name": "Boltzmann equation at a constant relaxation time, on HSE06's bands with spin–orbit coupling, as our own script fitted them to its levels and r²SCAN's", "program": "The DFT code and BoltzTraP2 26.3.1"}, "notes": ["BoltzTraP2 interpolated the bands from 189 k-points that symmetry leaves distinct, and misses further points near the edges by about 1 meV.", "Each mass is that of one parabolic band with as many electrons and the same conductivity or Seebeck coefficient.", "The values without an axis are for grains of all orientations side by side. In so low a symmetry the axes are the conductivity's principal ones, which are found anew at each doping and temperature.", "While one sign of carrier conducts, the coefficient depends on how the relaxation time changes with energy, and not on its length. The second set of values has scattering in proportion to the density of states, which in doped crystals missed measurements by more, nearly always falling short, and sometimes had the wrong sign.", "Doping only moves the Fermi level in the static crystal's bands, which is crude at 10²¹ per cm³. Phonon drag and polarons are left out, and whether the crystal can be so doped or so heated isn't calculated.", "The remaining notes are on the crystal's structure and ground state.", "The gap in r²SCAN+rVV10 is typically 20 to 30% too narrow, by our tests.", "With spin–orbit coupling a gap in r²SCAN+rVV10 is usually too narrow, so it needn't be nearer the real one than the gap without."], "caution": "Some of these results are doubtful; see the notes after them.", "values": {"net_doping_per_cm3": [1e+18, 1e+19, 1e+20, 1e+21], "seebeck_coefficient_microvolt_per_K": {"300 K": [-267, -102, -26, null], "600 K": [-357, -172, -54, null], "900 K": [-413, -223, -86, null]}, "seebeck_coefficient_with_scattering_by_density_of_states_microvolt_per_K": {"300 K": [-217, -67, -6, null], "600 K": [-303, -124, -15, null], "900 K": [-353, -165, -26, null]}, "seebeck_coefficient_by_axis_microvolt_per_K": {"best conducting": {"300 K": [-267, -102, -27, null], "600 K": [-357, -173, -55, null], "900 K": [-414, -225, -91, null]}, "second": {"300 K": [-266, -102, -26, null], "600 K": [-356, -172, -53, null], "900 K": [-412, -222, -83, null]}, "third": {"300 K": [-267, -102, -26, null], "600 K": [-356, -172, -53, null], "900 K": [-412, -222, -82, null]}}, "conductivity_over_relaxation_time_1e18_per_ohm_m_s": {"300 K": [0.16, 1.5, 11, null], "600 K": [0.15, 1.4, 11, null], "900 K": [0.14, 1.3, 11, null]}, "conductivity_over_relaxation_time_by_axis_1e18_per_ohm_m_s": {"best conducting": {"300 K": [0.16, 1.6, 12, null], "600 K": [0.15, 1.5, 12, null], "900 K": [0.14, 1.4, 11, null]}, "second": {"300 K": [0.16, 1.5, 11, null], "600 K": [0.15, 1.4, 11, null], "900 K": [0.14, 1.3, 10, null]}, "third": {"300 K": [0.16, 1.5, 11, null], "600 K": [0.15, 1.4, 11, null], "900 K": [0.14, 1.3, 10, null]}}, "fermi_level_above_the_conduction_band_bottom_eV": {"300 K": [-0.01, 0.09, 0.39, null], "600 K": [-0.08, 0.07, 0.38, null], "900 K": [-0.18, 0.02, 0.35, null]}, "conductivity_mass_in_electron_masses": {"300 K": [0.18, 0.19, 0.25, null], "600 K": [0.19, 0.2, 0.26, null], "900 K": [0.2, 0.21, 0.27, null]}, "seebeck_mass_in_electron_masses": {"300 K": [0.17, 0.17, 0.19, null], "600 K": [0.17, 0.17, 0.2, null], "900 K": [0.18, 0.18, 0.22, null]}, "highest_power_factor_over_relaxation_time_1e10_W_per_m_K2_s": {"300 K": 1.6, "600 K": 4.4, "900 K": 9.3}, "doping_at_that_power_factor_per_cm3": {"300 K": 6e+18, "600 K": 2e+19, "900 K": 2e+20}, "seebeck_coefficient_at_that_power_factor_microvolt_per_K": {"300 K": -134, "600 K": -138, "900 K": -74}, "with_a_coefficient_of_at_least_100_microvolt_per_K": {"highest_power_factor_over_relaxation_time_1e10_W_per_m_K2_s": {"900 K": 8.0}, "doping_at_that_power_factor_per_cm3": {"900 K": 4e+19}, "seebeck_coefficient_at_that_power_factor_microvolt_per_K": {"900 K": -132}}, "gap_of_these_bands_eV": 2.42}, "structure": {"cell": {"a": 7.914, "b": 13.713, "c": 7.921, "beta": 109.45}, "sites": [["Mg", "4a", 0, 0.0831, 0], ["Mg", "4a", 0.0017, 0.2495, 0.5001], ["Cd", "4a", 0.0016, 0.4161, 1.0007], ["Te", "4a", 0.3733, 0.0853, 0.122], ["Te", "4a", 0.3748, 0.2524, 0.6272], ["Te", "4a", 0.3806, 0.4166, 0.1272]], "relaxed_in": "r²SCAN+rVV10", "starting_structure": "a calculated one from the Alexandria database"}, "ground_state": {"method": "r²SCAN+rVV10", "program": "dft", "energy_above_hull_meV_per_atom": 2, "magnetic_order": "none"}, "notes_on_the_results": {"notes": ["The bands are r²SCAN's, corrected by a fit to HSE06's own levels at 36 k-points. Near the edges the fit misses a point that is left out of it by about 2 meV, on average.", "The bands have a gap of 2.42 eV, against a gap of 2.19 eV in r²SCAN with spin–orbit coupling.", "Within 0.3 eV of their bottom, the conduction bands have minima at Γ (one valley).", "A null Seebeck coefficient at one doping is where the Fermi level would lie over 0.5 eV beyond the gap, which wasn't calculated.", "The highest power factor is sought among the dopings of 10¹⁷ to 10²¹ per cm³ that give the coefficient the carriers' own sign, and leave the Fermi level within 0.5 eV of the gap. At 900 K it is still rising at one of those limits. At 900 K its coefficient is under 100 μV/K in size, so the carriers' own conduction of heat would leave a poor thermoelectric."], "on_the_method": {"known_error": "In our only tests with gaps over 1 eV in r²SCAN, on three oxides and TiCoSb, whose gaps reach 2.2 eV, it fell short of all 14 measured coefficients, typically by a third."}}, "run_times": {"this_property": ["r²SCAN single point, 2 runs (12 atoms): 36 s (3×3×3 k-mesh) and 56 s (96 k-points) on 4 vCPUs (Intel Xeon Platinum 8488C).", "r²SCAN single point with band energies, 2 runs (12 atoms, 3×3×3 k-mesh): 12 s (bands at 5 k-points) and 37 s (bands at 80 k-points) on 4 vCPUs (AMD EPYC 9R45).", "r²SCAN+SOC single point with band energies, 6 runs (12 atoms, 3×3×3 k-mesh): from 22 s (bands at 5 k-points) to 73 s (bands at 60 k-points) on 16 vCPUs (AMD EPYC), summing to 5.1 min.", "Gaussian-process model of a hybrid's correction to the bands, 3 runs: 1 to 2 s each on 4 vCPUs (AMD EPYC), summing to 5 s.", "HSE06+SOC single point with band energies, 3 runs (12 atoms, 12 k-points, light settings): from 3.0 min (bands at 9 k-points) to 4.3 min (bands at 12 k-points) on 32 vCPUs (AMD EPYC), summing to 11 min.", "BoltzTraP2, band interpolation and Boltzmann transport (12 atoms, 18 bands, 189 irreducible k-points): 14 s on 4 vCPUs (AMD EPYC).", "BoltzTraP2, band interpolation and search for valleys (12 atoms, 18 bands, 189 irreducible k-points): 7 s on 4 vCPUs (AMD EPYC).", "Together these used 7.5 vCPU-hours."]}}